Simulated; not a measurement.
{"material": "amorphous SiO₂/largely crystalline HfO₂ with an oxide layer of 75% Al and 25% Ti", "family": "dipole layers between amorphous silica and largely crystalline hafnia", "design": {"dopant": "Al", "codopant": "Ti", "share": 25}, "added_cations_1e14_per_cm2": {"Al": 5.44, "Ti": 1.81}, "method": "Learned potentials made this structure. NEP89 quenched the two films, and PET-MAD relaxed them, and then, with every mass set to 25 u, melted the middle of the stack at 5000 K, held it at 3200 K for 4.5 ps, cooled it to 1400 K in 9 ps and then to 100 K, and relaxed it. r²SCAN at 500 eV (PAW, Γ point, dipole correction) then relaxed it for up to 12 steps, towards 0.12 eV/Å. Atoms tagged 0 stayed where the potentials put them, and those tagged 2 moved as one body. The undoped stacks' and crystalline oxides' values were calculated beforehand in the DFT code, with the same PAW files. A threshold shift is the vacuum step of a blank, which is the same stack with a layer of HfO₂, less this stack's.", "check_against_measurements": "This method missed its check: for six elements, differences between mean shifts were 0.32 V off, where 0.25 was allowed and predicting no change gives 0.44. That supports a large change's direction, and not its size. The other quantities are unchecked. Measured with Al alone, in other stacks: +40 mV for each 10¹⁴/cm² (Suarez-Segovia et al., IEEE Electron Device Letters), and +0.12 V for 0.56 nm of its oxide (Zheng et al., IEEE Transactions on Electron Devices, 2022). Measured with Ti alone, in other stacks: about +0.25 V for 1 nm of its oxide (Maeng et al., Applied Physics Letters 96, 082905, 2010).", "limits": "There is no silicon channel, gate metal or fixed charge, and the layer was put at the interface by hand. The potentials have no explicit long-range electrostatics. PET-MAD's energies favour large dipoles more than r²SCAN's do, so it probably exaggerates differences between layers. The slab's free faces can set its gap. The melt's height is fixed by an assumed volume for each oxide, which the added thickness mostly repeats.", "note": "This is one small glass. Its step scatters from glass to glass by 0.6 to 1.2 V, depending on the layer, so only the mean of many is a prediction. A state's shares are as the DFT code divides it among the atoms, and another division would give other shares.", "zero_of_the_shifts": "The blank only adds HfO₂ to HfO₂, which should shift nothing, yet its vacuum step lies 0.26 ± 0.05 V from that of the stack with no layer, for an unknown cause. So the zero of these shifts is unsure by about that much, and those from the blank were mostly more negative than the measured ones.", "threshold_shift_of_all_cells_V": {"mean": 0.167, "standard_error": 0.069, "cells": 128, "mean_from_the_stack_with_no_layer": 0.431}, "r2SCAN": {"vacuum_step_hafnia_less_silica_eV": -1.853, "slab_gap_eV": 3.398, "highest_filled_state_shares": {"O": 0.96, "Si": 0.0, "Hf": 0.04, "Al": 0.0, "Ti": 0.0}, "lowest_empty_state_shares": {"O": 0.21, "Si": 0.0, "Hf": 0.06, "Al": 0.01, "Ti": 0.73}, "threshold_shift_V": -0.043, "largest_force_left_eV_per_angstrom": 0.049, "dopants": {"Al": {"effective_coordination_number": 4.04, "oxygen_bond_angstrom": 1.786, "share_of_its_oxygens_on_Si": 0.33, "share_of_its_oxygens_on_Hf": 0.62}, "Ti": {"effective_coordination_number": 4.48, "oxygen_bond_angstrom": 1.882, "share_of_its_oxygens_on_Si": 0.2, "share_of_its_oxygens_on_Hf": 0.7}}, "Si_O_Si_bridges": 41, "oxygens_on_one_Si": 14, "O_O_bonds": 0}, "structure_from_the_learned_potentials": {"cell_angstrom": [10.5, 10.5, 29.0], "elements": "O O O O Si Si O Si Si Si Si O O Si O O O O Si O O O Si O O O Si Si O Si Si Si Si O O O O Si O O O Si O Si O O O O Si O O O O O O Si Si O Si O O O O O Si O O O O Si O O Hf O O O O O O O O O O O O O O Hf O Hf O Hf O O Hf O O O O O Hf Hf O Hf O O O O O Hf O Hf Hf Hf O Hf O Hf O Hf O O O O O O Hf Hf Hf O Hf O O O Hf Hf Hf O O O O Hf Hf O Al O Al Ti O O O O Al O O O O O Al Al O Al O Ti O", "tags": "111001101011111101001001001001000101011101111011100000110100111010100101112111121122211222112212121121212222222112221212121211122212112121121112111111111111111111111", "positions_angstrom": [[1.327, 4.634, 11.431], [0.165, 8.011, 12.208], [7.586, 4.525, 15.271], [1.158, 9.436, 7.47], [10.282, 9.322, 8.276], [6.991, 5.935, 19.032], [4.305, 7.388, 11.21], [3.871, 9.848, 6.784], [1.139, 5.072, 12.965], [7.702, 5.45, 6.735], [3.839, 0.224, 9.636], [6.529, 6.149, 11.04], [1.178, 6.866, 10.037], [1.87, 2.289, 14.294], [10.146, 5.672, 13.294], [7.193, 2.778, 13.112], [6.388, 6.367, 6.536], [9.473, 1.935, 12.164], [8.786, 3.986, 9.128], [4.925, 8.612, 6.614], [10.267, 4.533, 9.388], [4.45, 1.598, 9.105], [5.206, 7.167, 7.297], [9.195, 6.858, 10.491], [5.641, 7.363, 8.862], [8.546, 9.056, 5.696], [4.446, 8.388, 12.496], [4.771, 2.083, 7.592], [7.656, 3.997, 6.001], [1.094, 5.249, 9.94], [1.164, 9.407, 5.858], [3.706, 4.853, 8.192], [9.131, 0.048, 6.099], [4.661, 5.075, 9.519], [3.899, 6.18, 7.257], [8.088, 3.386, 10.499], [9.299, 10.493, 7.729], [7.923, 2.337, 11.756], [7.109, 0.986, 11.267], [4.479, 7.691, 13.956], [9.624, 7.906, 7.815], [10.491, 7.78, 10.612], [3.204, 9.433, 12.556], [10.054, 0.833, 13.185], [5.048, 10.02, 10.4], [0.422, 7.996, 5.45], [2.592, 0.514, 10.615], [7.52, 8.982, 10.505], [5.24, 6.461, 10.176], [3.931, 3.467, 7.36], [6.352, 2.299, 7.46], [4.395, 0.877, 6.549], [0.125, 0.099, 5.392], [2.744, 9.601, 5.599], [8.812, 10.49, 13.774], [2.298, 0.207, 12.174], [9.46, 7.758, 6.18], [8.998, 3.744, 17.852], [7.792, 2.586, 6.806], [8.871, 6.288, 5.96], [5.561, 2.627, 15.75], [8.315, 1.988, 15.937], [9.737, 8.008, 14.623], [8.246, 1.367, 5.817], [6.49, 10.016, 11.098], [8.867, 2.793, 8.018], [2.219, 6.21, 13.353], [2.251, 5.004, 8.891], [7.91, 5.144, 8.341], [9.672, 7.24, 13.23], [3.472, 9.816, 8.372], [0.007, 9.228, 9.863], [10.459, 7.808, 16.416], [0.591, 10.312, 19.323], [1.546, 9.52, 23.605], [6.011, 0.615, 17.614], [1.81, 6.811, 16.072], [6.554, 4.55, 18.253], [0.129, 9.92, 16.341], [6.789, 6.022, 23.608], [8.799, 0.742, 18.063], [3.729, 3.922, 17.735], [1.861, 7.77, 21.788], [9.604, 9.525, 23.555], [9.6, 6.029, 23.562], [5.808, 10.42, 14.78], [9.267, 8.237, 18.046], [5.641, 0.772, 23.176], [4.391, 4.28, 21.595], [8.233, 6.026, 22.086], [3.414, 9.455, 19.939], [4.762, 7.808, 19.511], [4.391, 0.773, 21.59], [7.117, 4.274, 21.792], [4.724, 4.192, 19.52], [7.116, 0.774, 21.792], [5.74, 5.966, 20.088], [4.347, 6.032, 23.553], [8.392, 5.78, 19.83], [0.422, 2.576, 19.667], [5.645, 4.274, 23.179], [4.627, 0.616, 19.49], [7.115, 7.774, 21.794], [2.154, 6.354, 18.202], [1.864, 0.772, 21.788], [9.643, 0.774, 21.602], [9.603, 2.524, 23.556], [6.79, 9.524, 23.608], [1.862, 4.276, 21.782], [2.979, 9.522, 22.072], [4.348, 9.525, 23.545], [1.998, 2.666, 18.371], [4.636, 0.687, 16.07], [0.398, 0.772, 23.183], [9.642, 4.276, 21.603], [5.641, 7.773, 23.18], [3.285, 0.983, 17.994], [0.399, 4.273, 23.183], [7.612, 9.044, 16.189], [0.396, 7.771, 23.186], [5.908, 9.514, 19.492], [1.545, 6.019, 23.606], [8.08, 7.574, 12.919], [1.546, 2.526, 23.599], [9.73, 6.034, 16.727], [3.261, 2.619, 19.991], [7.415, 2.383, 18.182], [2.982, 6.024, 22.074], [8.231, 9.524, 22.084], [4.348, 2.525, 23.544], [10.088, 4.493, 19.445], [6.79, 2.524, 23.603], [8.397, 2.35, 19.95], [4.043, 5.166, 15.221], [8.233, 2.524, 22.082], [7.536, 9.364, 18.173], [2.98, 2.525, 22.07], [0.848, 1.539, 17.174], [0.379, 1.524, 14.5], [9.644, 7.771, 21.602], [3.223, 5.882, 19.904], [10.37, 8.421, 19.646], [7.386, 9.25, 14.295], [4.39, 7.772, 21.592], [8.771, 4.713, 16.414], [6.732, 7.392, 18.372], [4.166, 3.679, 16.029], [3.194, 6.634, 14.799], [2.971, 2.379, 15.523], [8.604, 9.552, 20.021], [5.762, 2.412, 19.45], [2.674, 1.485, 13.132], [9.802, 1.041, 19.728], [1.434, 3.789, 13.914], [1.211, 4.486, 18.1], [0.719, 0.015, 12.429], [3.906, 7.295, 17.852], [5.945, 9.208, 12.508], [7.709, 7.367, 11.147], [9.762, 1.024, 16.46], [1.359, 8.311, 18.053], [7.173, 2.905, 14.844], [2.974, 9.94, 16.123], [1.706, 10.187, 17.402], [0.502, 6.391, 19.546]]}, "structure_after_r2SCAN": {"cell_angstrom": [10.5, 10.5, 29.0], "elements": "O O O O Si Si O Si Si Si Si O O Si O O O O Si O O O Si O O O Si Si O Si Si Si Si O O O O Si O O O Si O Si O O O O Si O O O O O O Si Si O Si O O O O O Si O O O O Si O O Hf O O O O O O O O O O O O O O Hf O Hf O Hf O O Hf O O O O O Hf Hf O Hf O O O O O Hf O Hf Hf Hf O Hf O Hf O Hf O O O O O O Hf Hf Hf O Hf O O O Hf Hf Hf O O O O Hf Hf O Al O Al Ti O O O O Al O O O O O Al Al O Al O Ti O", "tags": "111001101011111101001001001001000101011101111011100000110100111010100101112111121122211222112212121121212222222112221212121211122212112121121112111111111111111111111", "positions_angstrom": [[1.358, 4.625, 11.407], [0.281, 8.009, 12.199], [7.853, 4.507, 15.315], [1.158, 9.436, 7.47], [10.282, 9.322, 8.276], [7.431, 5.943, 19.03], [4.388, 7.4, 11.224], [3.871, 9.848, 6.784], [1.267, 5.06, 12.945], [7.702, 5.45, 6.735], [3.917, 0.195, 9.633], [6.582, 6.138, 11.026], [1.222, 6.872, 10.01], [2.061, 2.311, 14.317], [10.294, 5.669, 13.329], [7.394, 2.75, 13.141], [6.388, 6.367, 6.536], [9.638, 1.913, 12.156], [8.786, 3.986, 9.128], [4.925, 8.612, 6.614], [10.268, 4.543, 9.37], [4.45, 1.598, 9.105], [5.206, 7.167, 7.297], [9.273, 6.83, 10.542], [5.641, 7.363, 8.862], [8.546, 9.056, 5.696], [4.602, 8.39, 12.503], [4.771, 2.083, 7.592], [7.656, 3.997, 6.001], [1.093, 5.255, 9.925], [1.164, 9.407, 5.858], [3.706, 4.853, 8.192], [9.131, 0.048, 6.099], [4.671, 5.078, 9.519], [3.899, 6.18, 7.257], [8.161, 3.369, 10.521], [9.299, 10.493, 7.729], [8.074, 2.304, 11.764], [7.261, 0.956, 11.28], [4.694, 7.661, 13.945], [9.624, 7.906, 7.815], [10.55, 7.786, 10.607], [3.361, 9.427, 12.634], [10.22, 0.841, 13.209], [5.178, 10.034, 10.359], [0.422, 7.996, 5.45], [2.708, 0.459, 10.665], [7.618, 8.941, 10.5], [5.283, 6.453, 10.172], [3.931, 3.467, 7.36], [6.352, 2.299, 7.46], [4.395, 0.877, 6.549], [0.125, 0.099, 5.392], [2.744, 9.601, 5.599], [8.992, 10.503, 13.817], [2.453, 0.188, 12.228], [9.46, 7.758, 6.18], [9.422, 3.753, 17.826], [7.792, 2.586, 6.806], [8.871, 6.288, 5.96], [5.808, 2.586, 15.672], [8.593, 1.992, 15.976], [9.927, 8.007, 14.624], [8.246, 1.367, 5.817], [6.608, 10.003, 11.083], [8.867, 2.793, 8.018], [2.378, 6.181, 13.301], [2.251, 5.004, 8.891], [7.91, 5.144, 8.341], [9.821, 7.229, 13.235], [3.472, 9.816, 8.372], [0.02, 9.232, 9.864], [10.805, 7.799, 16.363], [1.027, 10.314, 19.294], [2.035, 9.532, 23.588], [6.376, 0.63, 17.615], [2.153, 6.79, 16.054], [6.994, 4.566, 18.237], [0.456, 9.918, 16.31], [7.278, 6.033, 23.591], [9.212, 0.746, 18.048], [4.15, 3.925, 17.694], [2.35, 7.781, 21.772], [10.093, 9.536, 23.539], [10.089, 6.04, 23.546], [6.068, 10.334, 14.817], [9.673, 8.229, 18.025], [6.13, 0.784, 23.16], [4.88, 4.291, 21.578], [8.722, 6.037, 22.069], [3.874, 9.461, 19.928], [5.217, 7.815, 19.496], [4.88, 0.784, 21.574], [7.605, 4.286, 21.776], [5.151, 4.206, 19.491], [7.604, 0.785, 21.775], [6.191, 5.964, 20.092], [4.836, 6.044, 23.537], [8.841, 5.783, 19.811], [0.868, 2.577, 19.639], [6.134, 4.285, 23.163], [5.061, 0.632, 19.462], [7.604, 7.785, 21.778], [2.578, 6.37, 18.177], [2.353, 0.784, 21.771], [10.132, 0.785, 21.585], [10.092, 2.535, 23.54], [7.279, 9.535, 23.591], [2.35, 4.287, 21.766], [3.468, 9.533, 22.055], [4.837, 9.536, 23.528], [2.416, 2.66, 18.333], [4.962, 0.686, 16.095], [0.887, 0.783, 23.166], [10.131, 4.287, 21.586], [6.129, 7.784, 23.164], [3.681, 0.97, 17.977], [0.888, 4.284, 23.167], [7.925, 9.034, 16.211], [0.885, 7.782, 23.17], [6.362, 9.535, 19.507], [2.034, 6.03, 23.59], [8.216, 7.536, 12.945], [2.034, 2.537, 23.583], [10.061, 6.037, 16.665], [3.703, 2.633, 19.958], [7.848, 2.391, 18.183], [3.47, 6.035, 22.058], [8.72, 9.535, 22.068], [4.837, 2.536, 23.528], [10.534, 4.49, 19.412], [7.278, 2.535, 23.587], [8.864, 2.355, 19.934], [4.321, 5.112, 15.099], [8.722, 2.535, 22.066], [7.958, 9.387, 18.174], [3.469, 2.536, 22.053], [1.202, 1.54, 17.158], [0.549, 1.545, 14.544], [10.132, 7.782, 21.585], [3.67, 5.882, 19.88], [10.805, 8.42, 19.607], [7.628, 9.189, 14.329], [4.879, 7.783, 21.576], [9.076, 4.724, 16.412], [7.159, 7.405, 18.389], [4.451, 3.668, 15.968], [3.43, 6.558, 14.707], [3.168, 2.445, 15.53], [9.077, 9.581, 20.009], [6.206, 2.434, 19.444], [2.835, 1.483, 13.16], [10.243, 1.036, 19.708], [1.581, 3.782, 13.893], [1.64, 4.491, 18.06], [0.881, -0.012, 12.505], [4.328, 7.312, 17.85], [6.082, 9.21, 12.494], [7.778, 7.338, 11.172], [10.119, 1.047, 16.403], [1.749, 8.309, 18.001], [7.443, 2.896, 14.863], [3.28, 9.971, 16.077], [2.038, 10.198, 17.358], [0.944, 6.394, 19.524]]}, "run_times": ["melt and quench of 2 cells with the learned potential PET-MAD, 64 runs (165 atoms): 2,324 to 6,083 s each on 4 vCPUs (AMD EPYC, Intel Xeon).", "r²SCAN relaxation, 128 runs (165 atoms): 109 to 715 s each on 16 vCPUs (AMD EPYC, Intel Xeon).", "HSE06 single point, 4 runs (165 atoms): 461 to 932 s each on 16 vCPUs (AMD EPYC, Intel Xeon)."]}